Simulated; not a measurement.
{"material": "amorphous SiO₂/largely crystalline HfO₂ with an oxide layer of 75% Mo and 25% Sc", "family": "dipole layers between amorphous silica and largely crystalline hafnia", "design": {"dopant": "Sc", "codopant": "Mo", "share": 75}, "added_cations_1e14_per_cm2": {"Mo": 5.44, "Sc": 1.81}, "method": "Learned potentials made this structure. NEP89 quenched the two films, and PET-MAD relaxed them, and then, with every mass set to 25 u, melted the middle of the stack at 5000 K, held it at 3200 K for 4.5 ps, cooled it to 1400 K in 9 ps and then to 100 K, and relaxed it. r²SCAN at 500 eV (PAW, Γ point, dipole correction) then relaxed it for up to 12 steps, towards 0.12 eV/Å. Atoms tagged 0 stayed where the potentials put them, and those tagged 2 moved as one body. The undoped stacks' and crystalline oxides' values were calculated beforehand in the DFT code, with the same PAW files. A threshold shift is the vacuum step of a blank, which is the same stack with a layer of HfO₂, less this stack's.", "check_against_measurements": "This method missed its check: for six elements, differences between mean shifts were 0.32 V off, where 0.25 was allowed and predicting no change gives 0.44. That supports a large change's direction, and not its size. The other quantities are unchecked. No measured shift was compared for Mo. Measured with Sc alone, in other stacks: −0.05 V for a whole film of its oxide, with fixed charge taken out (Adachi et al., ECS Transactions 11(4), 157, 2007).", "limits": "There is no silicon channel, gate metal or fixed charge, and the layer was put at the interface by hand. The potentials have no explicit long-range electrostatics. PET-MAD's energies favour large dipoles more than r²SCAN's do, so it probably exaggerates differences between layers. The slab's free faces can set its gap. The melt's height is fixed by an assumed volume for each oxide, which the added thickness mostly repeats.", "note": "This is one small glass. Its step scatters from glass to glass by 0.6 to 1.2 V, depending on the layer, so only the mean of many is a prediction. A state's shares are as the DFT code divides it among the atoms, and another division would give other shares.", "zero_of_the_shifts": "The blank only adds HfO₂ to HfO₂, which should shift nothing, yet its vacuum step lies 0.26 ± 0.05 V from that of the stack with no layer, for an unknown cause. So the zero of these shifts is unsure by about that much, and those from the blank were mostly more negative than the measured ones. This layer's mean shift is negative from the blank and positive from the stack with no layer, so the calculation doesn't show which way it moves a threshold.", "threshold_shift_of_all_cells_V": {"mean": -0.142, "standard_error": 0.07, "cells": 127, "mean_from_the_stack_with_no_layer": 0.121}, "r2SCAN": {"vacuum_step_hafnia_less_silica_eV": -2.685, "slab_gap_eV": 1.507, "highest_filled_state_shares": {"O": 0.96, "Si": 0.03, "Hf": 0.0, "Mo": 0.0, "Sc": 0.01}, "lowest_empty_state_shares": {"O": 0.36, "Si": 0.0, "Hf": 0.04, "Mo": 0.6, "Sc": 0.0}, "threshold_shift_V": 1.734, "largest_force_left_eV_per_angstrom": 0.058, "dopants": {"Mo": {"effective_coordination_number": 3.91, "oxygen_bond_angstrom": 1.789, "share_of_its_oxygens_on_Si": 0.12, "share_of_its_oxygens_on_Hf": 0.58}, "Sc": {"effective_coordination_number": 4.04, "oxygen_bond_angstrom": 2.021, "share_of_its_oxygens_on_Si": 0.5, "share_of_its_oxygens_on_Hf": 0.25}}, "Si_O_Si_bridges": 44, "oxygens_on_one_Si": 8, "O_O_bonds": 0}, "structure_from_the_learned_potentials": {"cell_angstrom": [10.5, 10.5, 30.0], "elements": "O O O O Si O O Si O O O Si O O Si O O Si O O O O O O O O O O Si O Si O Si O O Si O Si O O O O Si O Si O O Si O O Si Si Si O O Si O O O O O Si Si O Si Si O Si Si Si O O O O O O O O O O Hf Hf Hf Hf Hf O Hf O O Hf Hf O O O O O O O O Hf O O O Hf Hf O Hf O O Hf Hf O Hf O O Hf O O O O O O Hf O O Hf Hf Hf O O Hf Hf Hf O Hf O O O O O O O O O Mo Mo Sc O O O O O O O Mo Mo O O O O O O O O Mo Sc O O O O O Mo O", "tags": "01000010101100001000110010110110011101110110101010101000111111100011011021212121222121112212122222112212122111122221211112211211211122221111122111111111111111111111111111111", "positions_angstrom": [[1.927, 1.31, 7.512], [8.356, 9.536, 12.169], [3.949, 4.829, 5.741], [0.362, 1.265, 5.391], [1.901, 1.433, 5.879], [4.692, 8.739, 5.257], [5.88, 2.764, 14.994], [2.369, 4.428, 5.871], [2.378, 0.463, 13.165], [0.579, 6.617, 7.315], [9.27, 3.484, 11.245], [5.445, 2.793, 13.357], [9.398, 4.539, 7.092], [5.057, 4.369, 7.942], [8.849, 8.543, 5.937], [2.846, 0.21, 5.365], [0.889, 9.161, 11.98], [0.757, 1.27, 8.628], [10.086, 7.746, 5.215], [2.122, 8.178, 5.736], [7.178, 8.841, 14.567], [7.903, 5.581, 12.042], [7.41, 8.107, 5.304], [7.438, 3.297, 8.317], [3.809, 1.048, 10.954], [5.612, 6.641, 6.55], [4.853, 8.244, 9.709], [2.42, 8.38, 10.108], [5.364, 5.053, 6.511], [1.466, 5.355, 14.245], [3.805, 0.338, 12.421], [6.166, 9.104, 7.375], [8.04, 3.655, 6.84], [1.359, 4.247, 11.551], [0.057, 5.01, 9.413], [8.884, 8.091, 9.092], [9.86, 1.13, 7.824], [1.177, 9.889, 13.409], [10.257, 0.039, 13.848], [0.668, 2.532, 9.616], [2.357, 2.89, 5.317], [7.928, 9.291, 9.626], [7.222, 6.302, 10.763], [6.804, 4.389, 6.03], [0.223, 3.804, 10.518], [1.598, 4.3, 7.326], [4.055, 9.238, 12.116], [5.981, 8.136, 6.067], [6.274, 0.126, 11.11], [1.528, 5.65, 5.116], [5.252, 1.069, 10.211], [9.491, 1.085, 6.237], [6.113, 3.873, 9.099], [8.904, 10.156, 5.785], [3.611, 9.394, 7.563], [0.962, 7.053, 5.798], [6.687, 7.747, 11.36], [10.33, 8.187, 9.77], [8.232, 6.684, 9.556], [0.969, 0.008, 9.609], [6.273, 5.157, 10.096], [7.19, 9.294, 11.057], [3.756, 8.07, 10.978], [8.875, 8.168, 7.511], [4.966, 9.235, 8.454], [0.256, 5.11, 7.83], [3.641, 6.634, 11.664], [8.267, 4.017, 12.428], [3.306, 9.262, 5.963], [1.013, 9.095, 10.371], [5.186, 0.304, 8.829], [8.444, 2.309, 6.017], [2.593, 6.604, 24.822], [6.689, 0.256, 16.691], [2.589, 1.355, 24.825], [0.36, 8.225, 20.467], [6.09, 9.044, 24.88], [9.242, 9.579, 16.045], [4.338, 1.394, 22.87], [0.342, 6.522, 16.218], [9.591, 5.233, 23.35], [4.341, 2.648, 24.454], [0.842, 7.896, 24.452], [9.58, 2.476, 18.133], [7.84, 7.897, 24.452], [1.8, 9.272, 17.585], [7.5, 7.387, 20.743], [9.706, 0.452, 21.29], [7.84, 1.397, 22.87], [0.841, 2.646, 24.453], [0.971, 1.617, 20.815], [2.591, 9.045, 24.884], [9.731, 5.794, 21.223], [0.842, 4.118, 23.064], [0.837, 1.396, 22.868], [2.591, 3.796, 24.882], [9.589, 6.601, 24.822], [7.838, 6.647, 22.868], [8.516, 4.177, 18.192], [0.48, 8.54, 16.257], [6.089, 6.604, 24.822], [9.591, 3.792, 24.876], [8.446, 2.378, 16.339], [2.593, 10.483, 23.355], [9.563, 5.896, 17.816], [6.09, 1.355, 24.825], [6.09, 5.233, 23.351], [8.183, 2.722, 20.103], [5.648, 7.833, 20.464], [6.822, 4.172, 19.502], [4.372, 1.324, 20.554], [7.84, 9.37, 23.064], [6.091, 10.484, 23.355], [9.591, 9.041, 24.876], [6.091, 3.795, 24.879], [7.911, 0.791, 20.54], [4.338, 6.645, 22.865], [7.925, 9.156, 19.872], [2.84, 2.547, 18.028], [4.22, 4.997, 19.447], [6.036, 0.288, 21.218], [4.34, 4.118, 23.065], [4.34, 7.895, 24.452], [0.606, 1.407, 16.924], [2.756, 7.6, 20.286], [7.841, 2.648, 24.453], [2.183, 9.392, 19.604], [8.106, 9.345, 17.777], [4.341, 9.368, 23.066], [7.963, 6.275, 19.233], [2.449, 4.155, 19.217], [4.338, 6.43, 20.76], [9.592, 10.483, 23.353], [0.844, 9.369, 23.066], [2.591, 5.233, 23.352], [7.84, 4.12, 23.063], [3.638, 0.175, 18.974], [2.318, 5.353, 21.207], [6.255, 5.352, 21.164], [0.938, 0.459, 19.247], [3.174, 0.581, 16.066], [9.591, 1.351, 24.825], [0.84, 6.644, 22.868], [2.342, 3.074, 15.371], [7.134, 1.534, 15.566], [8.684, 9.338, 13.958], [9.811, 5.85, 14.465], [5.465, 6.293, 15.249], [2.782, 2.67, 20.683], [2.716, 5.093, 17.206], [0.123, 4.087, 16.84], [9.594, 7.777, 13.98], [1.554, 8.872, 14.623], [9.59, 7.958, 17.925], [0.801, 6.569, 20.784], [6.518, 6.341, 16.558], [0.836, 5.764, 19.094], [5.617, 2.624, 9.998], [9.07, 4.204, 13.813], [4.937, 1.223, 13.221], [6.887, 3.138, 12.608], [5.582, 2.599, 19.698], [8.282, 6.02, 16.065], [8.582, 0.719, 18.541], [1.669, 4.514, 15.904], [2.824, 5.052, 12.536], [6.081, 5.012, 17.654], [2.526, 0.109, 21.271], [7.812, 0.809, 14.16], [0.478, 3.102, 19.528], [6.578, 7.981, 17.33], [2.26, 0.941, 17.42], [4.304, 3.844, 13.016]]}, "structure_after_r2SCAN": {"cell_angstrom": [10.5, 10.5, 30.0], "elements": "O O O O Si O O Si O O O Si O O Si O O Si O O O O O O O O O O Si O Si O Si O O Si O Si O O O O Si O Si O O Si O O Si Si Si O O Si O O O O O Si Si O Si Si O Si Si Si O O O O O O O O O O Hf Hf Hf Hf Hf O Hf O O Hf Hf O O O O O O O O Hf O O O Hf Hf O Hf O O Hf Hf O Hf O O Hf O O O O O O Hf O O Hf Hf Hf O O Hf Hf Hf O Hf O O O O O O O O O Mo Mo Sc O O O O O O O Mo Mo O O O O O O O O Mo Sc O O O O O Mo O", "tags": "01000010101100001000110010110110011101110110101010101000111111100011011021212121222121112212122222112212122111122221211112211211211122221111122111111111111111111111111111111", "positions_angstrom": [[1.927, 1.31, 7.512], [8.308, 9.493, 12.34], [3.949, 4.829, 5.741], [0.362, 1.265, 5.391], [1.901, 1.433, 5.879], [4.692, 8.739, 5.257], [6.086, 2.71, 15.109], [2.369, 4.428, 5.871], [2.478, 0.575, 13.181], [0.579, 6.617, 7.315], [9.429, 3.513, 11.322], [5.654, 2.779, 13.46], [9.398, 4.539, 7.092], [5.057, 4.369, 7.942], [8.849, 8.543, 5.937], [2.846, 0.21, 5.365], [0.945, 9.263, 11.988], [0.757, 1.27, 8.628], [10.086, 7.746, 5.215], [2.122, 8.178, 5.736], [7.545, 8.8, 14.938], [7.938, 5.565, 12.012], [7.41, 8.107, 5.304], [7.438, 3.297, 8.317], [3.897, 1.089, 10.991], [5.612, 6.641, 6.55], [4.892, 8.273, 9.732], [2.473, 8.389, 10.179], [5.364, 5.053, 6.511], [1.828, 5.375, 14.202], [3.914, 0.398, 12.456], [6.166, 9.104, 7.375], [8.04, 3.655, 6.84], [1.53, 4.256, 11.503], [0.098, 5.008, 9.421], [8.948, 8.093, 9.098], [9.86, 1.13, 7.824], [1.289, 9.992, 13.397], [10.355, 0.104, 13.853], [0.711, 2.523, 9.627], [2.357, 2.89, 5.317], [8.063, 9.312, 9.712], [7.258, 6.299, 10.747], [6.804, 4.389, 6.03], [0.337, 3.816, 10.52], [1.598, 4.3, 7.326], [4.12, 9.284, 12.16], [5.981, 8.136, 6.067], [6.348, 0.134, 11.11], [1.528, 5.65, 5.116], [5.323, 1.08, 10.214], [9.491, 1.085, 6.237], [6.124, 3.886, 9.091], [8.904, 10.156, 5.785], [3.611, 9.394, 7.563], [0.962, 7.053, 5.798], [6.731, 7.746, 11.354], [10.402, 8.161, 9.781], [8.276, 6.693, 9.554], [0.995, -0.001, 9.59], [6.285, 5.182, 10.07], [7.253, 9.292, 11.101], [3.831, 8.114, 11.016], [8.875, 8.168, 7.511], [4.966, 9.235, 8.454], [0.256, 5.11, 7.83], [3.783, 6.67, 11.697], [8.424, 4.072, 12.478], [3.306, 9.262, 5.963], [1.06, 9.109, 10.376], [5.196, 0.302, 8.845], [8.444, 2.309, 6.017], [3.196, 6.772, 24.872], [7.068, 0.331, 16.938], [3.192, 1.523, 24.875], [0.963, 8.352, 20.493], [6.694, 9.212, 24.931], [9.71, 9.591, 16.114], [4.941, 1.563, 22.921], [0.841, 6.609, 16.236], [10.194, 5.401, 23.401], [4.944, 2.816, 24.505], [1.445, 8.065, 24.502], [10.129, 2.513, 18.08], [8.443, 8.065, 24.502], [2.36, 9.37, 17.653], [8.088, 7.463, 20.793], [10.312, 0.582, 21.342], [8.443, 1.565, 22.92], [1.444, 2.815, 24.503], [1.55, 1.765, 20.835], [3.194, 9.213, 24.934], [10.346, 5.942, 21.279], [1.445, 4.286, 23.114], [1.44, 1.564, 22.919], [3.194, 3.964, 24.932], [10.192, 6.769, 24.873], [8.441, 6.815, 22.918], [9.11, 4.24, 18.225], [0.965, 8.62, 16.392], [6.692, 6.772, 24.872], [10.194, 3.961, 24.926], [8.799, 2.423, 16.409], [3.196, 10.651, 23.406], [10.113, 5.97, 17.846], [6.694, 1.523, 24.875], [6.694, 5.402, 23.402], [8.748, 2.77, 20.121], [6.248, 7.946, 20.518], [7.467, 4.267, 19.548], [4.957, 1.466, 20.579], [8.443, 9.538, 23.115], [6.694, 10.652, 23.405], [10.194, 9.209, 24.926], [6.694, 3.963, 24.929], [8.52, 0.84, 20.566], [4.942, 6.813, 22.916], [8.516, 9.226, 19.938], [3.454, 2.636, 18.004], [4.711, 5.215, 19.41], [6.627, 0.446, 21.262], [4.944, 4.286, 23.115], [4.943, 8.063, 24.503], [1.178, 1.457, 16.93], [3.337, 7.757, 20.41], [8.444, 2.816, 24.503], [2.772, 9.527, 19.659], [8.58, 9.407, 17.813], [4.944, 9.536, 23.116], [8.549, 6.299, 19.317], [3.022, 4.251, 19.173], [4.929, 6.554, 20.794], [10.195, 10.651, 23.403], [1.448, 9.538, 23.116], [3.194, 5.401, 23.402], [8.443, 4.288, 23.114], [4.229, 0.296, 19.008], [2.906, 5.498, 21.267], [6.822, 5.466, 21.217], [1.534, 0.589, 19.29], [3.739, 0.615, 16.082], [10.194, 1.519, 24.875], [1.443, 6.812, 22.918], [2.796, 3.111, 15.348], [7.411, 1.579, 15.734], [8.912, 9.311, 14.043], [10.191, 5.896, 14.497], [5.926, 6.376, 15.392], [3.356, 2.81, 20.673], [3.164, 5.15, 17.177], [0.59, 4.129, 16.76], [9.805, 7.761, 13.906], [1.723, 9.008, 14.625], [10.106, 8.019, 18.004], [1.417, 6.693, 20.808], [7.021, 6.413, 16.662], [1.41, 5.903, 19.129], [5.672, 2.641, 10.02], [9.27, 4.365, 13.827], [5.076, 1.244, 13.259], [7.11, 3.114, 12.743], [6.105, 2.784, 19.737], [8.782, 6.104, 16.153], [9.173, 0.756, 18.572], [2.133, 4.562, 15.853], [3.062, 5.004, 12.442], [6.658, 5.033, 17.721], [3.114, 0.263, 21.318], [7.969, 0.767, 14.337], [1.04, 3.201, 19.486], [7.065, 7.991, 17.553], [2.846, 1.027, 17.434], [4.55, 3.874, 13.116]]}, "run_times": ["melt and quench of 2 cells with the learned potential PET-MAD, 64 runs (173 atoms): 3,276 to 6,754 s each on 4 vCPUs (AMD EPYC).", "r²SCAN relaxation, 128 runs (173 atoms): 110 to 1,056 s each on 16 vCPUs (AMD EPYC, Intel Xeon).", "HSE06 single point, 4 runs (173 atoms): 512 to 878 s each on 16 vCPUs (AMD EPYC, Intel Xeon)."]}